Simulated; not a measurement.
{"formula": "La3Pd4Au2", "space_group": "C2/m", "property": "relaxed structure and formation energy", "method": {"name": "r²SCAN", "program": "dft", "known_error": "On alloys and other crystals with few anions or none in our tests, it missed measured formation enthalpies by 0.05 eV per atom and volumes by 1.5% on average. Its competing phases and elements may have used any of our builds. Put on one zero, their energies agreed within 0.13 meV per atom in nine of ten, but about one magnetic run in fifty ended in another state."}, "notes": ["The values with spin–orbit coupling rest on a further run, with no atom moved. All the others leave it out.", "The hull is built from a list of measured and predicted phases of these elements, in the same method. Most of those were relaxed by a learned potential and then loosely by DFT, which in a few left the potential's cell as it was.", "In our tests the cohesive energies of 22 transition metals missed by 0.4 eV per atom on average, and a compound carries its elements' errors in proportion.", "The states at the Fermi level are averaged over about 0.1 eV.", "A label such as La1 counts that element's sites, in the structure's order.", "The formation energy is relative to double hcp La, fcc Pd (ferromagnetic in r²SCAN, unlike the real metal; the moments lower that metal by about 10 meV per Pd atom) and fcc Au.", "Our list of phases has no other structure of this formula, so none was compared."], "structure": {"cell": {"a": 11.358, "b": 4.337, "c": 9.271, "beta": 114.99}, "sites": [["La", "2a", 0, 0, 0], ["La", "4i", 0.3519, 0, 0.3141], ["Pd", "4i", 0.0804, 0, 0.4283], ["Pd", "4i", 0.2893, 0, 0.9467], ["Au", "4i", 0.3641, 0, 0.7054]], "relaxed_in": "r²SCAN", "before_relaxation": {"source": "a calculated one from the Alexandria database", "space_group": "C2/m", "cell": {"a": 11.409, "b": 4.367, "c": 9.35, "beta": 115.56}, "sites": [["La", "2a", 0, 0, 0], ["La", "4i", 0.3518, 0, 0.3133], ["Pd", "4i", 0.079, 0, 0.4271], ["Pd", "4i", 0.289, 0, 0.9464], ["Au", "4i", 0.3646, 0, 0.7065]]}}, "values": {"formation_energy_eV_per_atom": -0.835, "energy_above_hull_meV_per_atom": 49, "cohesive_energy_eV_per_atom": 4.73, "band_gap_eV": 0.0, "states_at_fermi_level_per_eV_per_atom": 0.47, "unenhanced_sommerfeld_coefficient_mJ_per_K2_per_mol_of_atoms": 1.11, "density_g_per_cm3": 9.92, "volume_Å3_per_atom": 23.0, "magnetic_order": "none", "formation_energy_with_spin_orbit_eV_per_atom": -0.837, "band_gap_with_spin_orbit_eV": 0.0, "states_at_fermi_level_with_spin_orbit_per_eV_per_atom": 0.48, "dimensions_of_bonding": 3, "is_polar": false, "nearest_neighbours_Å": {"Pd–Pd": 2.67, "Pd–Au": 2.7, "La–Pd": 3.07}, "neighbours": {"La1": "8 Pd (4 at 3.11, 2 at 3.52 and 2 at 3.68 Å), 4 Au at 3.31 Å and 2 La at 3.82 Å", "La2": "8 Pd (7 at 3.07 to 3.20 and 1 at 3.66 Å), 4 Au (2 at 3.22, 1 at 3.31 and 1 at 3.57 Å) and 2 La at 3.66 and 3.82 Å", "Pd1": "1 Pd at 2.67 Å, 3 Au (2 at 2.70 and 1 at 3.16 Å) and 6 La (4 at 3.07 to 3.20 and 2 at 3.66 to 3.68 Å)", "Pd2": "2 Pd at 2.69 Å, 1 Au at 2.71 Å and 6 La at 3.11 to 3.52 Å", "Au": "4 Pd (2 at 2.70, 1 at 2.71 and 1 at 3.16 Å) and 6 La (2 at 3.22, 3 at 3.31 and 1 at 3.57 Å)"}, "lowest_mixture_of_other_formulas": [{"formula": "LaPdAu", "space_group": "P-62m", "share_of_atoms": 0.667, "formation_energy_eV_per_atom": -0.896, "structure_is_by_analogy": true}, {"formula": "La3Pd5", "space_group": "Fdd2", "share_of_atoms": 0.222, "formation_energy_eV_per_atom": -0.879, "structure_is_by_analogy": true}, {"formula": "LaPd3", "space_group": "Pm-3m", "share_of_atoms": 0.111, "formation_energy_eV_per_atom": -0.82, "structure_is_from": "the Materials Project"}], "energy_above_that_mixture_meV_per_atom": 49}, "notes_on_the_results": {"notes": ["DFT reaches this structure both by itself and after a learned potential has taken the relaxation's first steps. No distortion of lower symmetry was looked for, except any that an order of spins or orbitals brings, so the crystal may be unstable against one.", "No lower state came from starting with parallel or opposed spins."]}, "run_times": {"relaxation_and_ground_state": ["The learned potential PET-MAD, first guess at the structure, which DFT may not use (9 atoms): 21 s on 4 vCPUs (Intel Xeon).", "r²SCAN single point, 5 runs (9 atoms): from 14 s (50 k-points, spin-polarised) to 14 s (192 k-points, light settings) on 4 vCPUs (AMD EPYC), summing to 70 s.", "r²SCAN single point, 10 runs: from 9 s (9 atoms, 180 k-points, spin-polarised, light settings) to 32 s (18 atoms, 96 k-points, spin-polarised, light settings) on 16 vCPUs, summing to 2.8 min.", "r²SCAN relaxation, 2 runs (9 atoms): 18 s (240 k-points, 4 steps) and 22 s (192 k-points, 10 steps) on 16 vCPUs (AMD EPYC).", "r²SCAN relaxation (9 atoms, 72 k-points, 4 steps): 15 s on 4 vCPUs (AMD EPYC).", "r²SCAN single point with band energies (9 atoms, 240 k-points, bands at 315 k-points): 19 s on 16 vCPUs (AMD EPYC).", "r²SCAN single point with density of states (9 atoms, 108 k-points, 864-point k-mesh for the density of states): 16 s on 16 vCPUs (AMD EPYC).", "r²SCAN+SOC single point with density of states (9 atoms, 108 k-points, 864-point k-mesh for the density of states): 38 s on 16 vCPUs (AMD EPYC).", "Together these used 82 vCPU-minutes."]}}